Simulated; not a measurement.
{"formula": "SrZnZr2N4", "space_group": "Cmcm", "property": "relaxed structure and formation energy", "method": {"name": "r²SCAN", "program": "dft", "known_error": "On compounds other than oxides and halides in our tests, it missed measured formation enthalpies by 0.06 eV per atom and volumes by 1.6% on average. Its competing phases and elements may have used any of our builds. Put on one zero, their energies agreed within 0.13 meV per atom in nine of ten, but about one magnetic run in fifty ended in another state."}, "notes": ["A learned potential took the relaxation's first steps, and DFT finished it. No distortion of lower symmetry was looked for, except any that an order of spins or orbitals brings, so the crystal may be unstable against one.", "The hull is built from a list of measured and predicted phases of these elements, in the same method. Most of those were relaxed by a learned potential and then loosely by DFT, which in a few left the potential's cell as it was.", "In our tests the cohesive energies of 22 transition metals missed by 0.4 eV per atom on average, and a compound carries its elements' errors in proportion.", "A label such as N1 counts that element's sites, in the structure's order.", "The formation energy is relative to fcc Sr (ferromagnetic in r²SCAN, unlike the real metal; the moments lower that metal by about 8 meV per Sr atom), hcp Zn, ω-Zr (lower in r²SCAN than its usual form) and N₂ molecules.", "Our list of phases has no other structure of this formula, so none was compared."], "structure": {"cell": {"a": 3.337, "b": 11.156, "c": 11.393}, "sites": [["Sr", "4c", 0, 0.1013, 0.25], ["Zn", "4c", 0, 0.835, 0.25], ["Zr", "8f", 0, 0.366, 0.0504], ["N", "4a", 0, 0, 0], ["N", "4c", 0, 0.4302, 0.25], ["N", "8f", 0, 0.2589, 0.6032]], "relaxed_in": "r²SCAN", "before_relaxation": {"source": "a calculated one from the Alexandria database", "space_group": "Cmcm", "cell": {"a": 3.36, "b": 11.241, "c": 11.5}, "sites": [["Sr", "4c", 0, 0.1018, 0.25], ["Zn", "4c", 0, 0.8363, 0.25], ["Zr", "8f", 0, 0.3662, 0.0498], ["N", "4a", 0, 0, 0], ["N", "4c", 0, 0.4325, 0.25], ["N", "8f", 0, 0.2593, 0.6036]]}}, "values": {"formation_energy_eV_per_atom": -1.386, "energy_above_hull_meV_per_atom": 0, "cohesive_energy_eV_per_atom": 5.61, "band_gap_eV": 0.86, "gap_is_direct": false, "least_direct_gap_eV": 0.98, "density_g_per_cm3": 6.13, "volume_Å3_per_atom": 13.25, "magnetic_order": "none", "dimensions_of_bonding": 3, "is_polar": false, "nearest_neighbours_Å": {"Zn–N": 1.97, "Zr–N": 2.12, "Sr–N": 2.54}, "neighbours": {"Sr": "8 N (2 at 2.54, 4 at 2.83 and 2 at 3.06 Å) and 1 Zn at 2.97 Å [1 more N at 3.67 Å]", "Zn": "4 N (2 at 1.97 and 2 at 1.98 Å) and 4 Zr at 2.84 Å [ZnN₄ tetrahedron, angles 107 to 116°]", "Zr": "6 N at 2.12 to 2.38 Å, 2 Zn at 2.84 Å and 5 Zr (1 at 3.20, 2 at 3.29 and 2 at 3.34 Å) [ZrN₆ octahedron, uneven bonds, angles 83 to 99°]", "N1": "4 Zr at 2.31 Å and 2 Sr at 3.06 Å", "N2": "2 Zn at 1.98 Å (115° apart), 2 Zr at 2.38 Å and 2 Sr at 2.54 Å", "N3": "1 Zn at 1.97 Å, 3 Zr (1 at 2.12 and 2 at 2.25 Å) and 2 Sr at 2.83 Å"}, "shortest_distances_of_other_pairs_Å": {"Sr–Sr": 3.34, "Zn–Zn": 3.34, "Sr–Zr": 3.73}, "lowest_mixture_of_other_formulas": [{"formula": "SrZr4N6", "space_group": "Cmcm", "share_of_atoms": 0.688, "formation_energy_eV_per_atom": -1.759, "structure_is_from": "Alexandria"}, {"formula": "SrZn2N2", "space_group": "P-3m1", "share_of_atoms": 0.312, "formation_energy_eV_per_atom": -0.431, "structure_is_from": "the Materials Project"}], "energy_above_that_mixture_meV_per_atom": -42}, "notes_on_the_results": {"notes": ["Through its 8 N, Sr shares faces with 2 Sr, edges with 3 Zn and 10 Zr, and corners with 2 Sr, 2 Zn and 4 Zr. Through its 4 N, Zn shares edges with 3 Sr and 4 Zr, and corners with 2 Sr, 2 Zn (Zn–N–Zn 115°) and 2 Zr. Through its 6 N, Zr shares edges with 5 Sr, 2 Zn and 5 Zr, and corners with 2 Sr, 1 Zn and 3 Zr (Zr–N–Zr 145 to 180°).", "The relaxed crystal is itself among the listed phases, one from Alexandria.", "No moments survive from a start with parallel spins.", "The band gap is indirect, from Γ to the zone-boundary point k = (0, 1, 0). The least direct gap lies at a point near k = (0, 1, 0.17). Here k is in the reciprocal axes of the conventional cell.", "At its size, the gap in r²SCAN is typically 20 to 40% too narrow, by our tests, and can be under half the real one."]}, "run_times": {"relaxation_and_ground_state": ["The learned potential PET-MAD, first guess at the structure, which DFT may not use (16 atoms): 13 s on 4 vCPUs (AMD EPYC).", "r²SCAN single point, 2 runs (16 atoms): 17 s (48 k-points, spin-polarised) and 20 s (192 k-points) on 4 vCPUs (AMD EPYC).", "r²SCAN relaxation (16 atoms, 96 k-points, 7 steps): 9 s on 16 vCPUs (AMD EPYC).", "r²SCAN single point with band energies (16 atoms, 108 k-points, bands at 130 k-points): 12 s on 16 vCPUs (AMD EPYC).", "r²SCAN single point with band energies (16 atoms, 108 k-points, bands at 14 k-points): 14 s on 4 vCPUs (AMD EPYC).", "Together these used 9.9 vCPU-minutes."]}}